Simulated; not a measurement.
{"formula": "Np3O8F2", "space_group": "P-1", "property": "magnetic ground state among collinear orders", "method": {"name": "r²SCAN+rVV10", "program": "dft", "known_error": "On compounds of Ce, Yb and the actinides in our tests, it told rightly whether a magnet has a net moment or is an antiferromagnet in 29 of 41, and gave moments to 30 of 43 that have no magnetic order."}, "notes": ["The moments are spins alone, and a site's is that within a sphere whose radius is about 0.4 of its atom's shortest bond.", "A label such as Np1 counts that element's sites, in the structure's order.", "The values with spin–orbit coupling rest on a further run, with no atom moved and the spins started along c. All the others leave it out. A small change in an actinide's spin doesn't show that the coupling matters little.", "A partly filled 5f shell has several states in r²SCAN, and a calculation can end in one that is up to 0.1 eV per atom above the lowest, with another gap and another ranking of the magnetic orders.", "The moments on neptunium are the spins alone, without the orbital moment, which opposes the spin and is usually as large or larger. The real moments on neptunium, and their order, may be quite different, or they may vanish.", "r²SCAN puts the filled 5f levels of neptunium too high and the empty ones too low, so the real gap may be much wider than r²SCAN's, as it was by 1.5 to 2 eV in our tests of three dioxides.", "With spin–orbit coupling a gap in r²SCAN+rVV10 is usually too narrow, so it needn't be nearer the real one than the gap without."], "caution": "Some of these results are doubtful; see the notes after them.", "values": {"magnetic_order": "ferrimagnetic", "kind_of_order_is_decided_in_this_method": false, "net_moment_μB_per_formula_unit": 1.0, "magnetisation_T": 0.056, "site_moments_μB": {"Np1": -0.97, "Np2": 0.81, "O2": -0.04, "O4": -0.04}, "with_spin_orbit": {"sizes_of_spin_moments_μB": {"Np": {"from": 0.76, "to": 0.89}}, "net_spin_moment_μB_per_formula_unit": 0.95}, "without_it_on_the_same_k_points": {"sizes_of_spin_moments_μB": {"Np": {"from": 0.81, "to": 0.97}}, "net_spin_moment_μB_per_formula_unit": 1.0}, "list_of_orders": [{"order": "the ground state's order (spins opposed in none of the Np2–Np2 pairs at 3.38 Å, all of the Np1–Np2 pairs at 3.85 Å, all at 3.95 Å, all at 4.23 Å and none of the Np2–Np2 pairs at 4.34 Å)", "energy_meV_per_magnetic_atom": -9.1}, {"order": "spins opposed in none of the Np2–Np2 pairs at 3.38 Å, all of the Np1–Np2 pairs at 3.85 Å, all at 3.95 Å, all at 4.23 Å and all of the Np2–Np2 pairs at 4.34 Å", "energy_meV_per_magnetic_atom": -9.0}, {"order": "spins opposed in none of the Np2–Np2 pairs at 3.38 Å, all of the Np1–Np2 pairs at 3.85 Å, all at 3.95 Å, none at 4.23 Å and none of the Np2–Np2 pairs at 4.34 Å", "energy_meV_per_magnetic_atom": -9.0}, {"order": "parallel spins", "energy_meV_per_magnetic_atom": 0}]}, "structure": {"cell": {"a": 6.185, "b": 6.271, "c": 6.019, "alpha": 89.81, "beta": 74.62, "gamma": 68.79}, "sites": [["Np", "1a", 0, 0, 0], ["Np", "2i", 0.3326, 0.409, 0.2205], ["O", "2i", 0.0487, 0.729, 0.1632], ["O", "2i", 0.2395, 0.4776, 0.522], ["O", "2i", 0.3269, 0.8515, 0.7763], ["O", "2i", 0.4399, 0.3531, 0.9048], ["F", "2i", 0.1683, 0.1422, 0.2253]], "relaxed_in": "r²SCAN+rVV10", "starting_structure": "a calculated one from the Alexandria database"}, "ground_state": {"method": "r²SCAN+rVV10", "program": "dft", "energy_above_hull_meV_per_atom": 73}, "notes_on_the_results": {"notes": ["By their coarse meshes of k-points, the list's energies can be several meV off.", "The crystal's relaxation moved far from the starting structure.", "The magnetic order is undecided, since the lowest states are too close to rank with confidence. One of them has opposed spins and no net moment, and the values are for another. Spins are parallel out to 3.38 Å, and opposed in all of the Np1–Np2 pairs at 3.85 Å and in all at 3.95 Å. The pairs that O bridges at over 140° are Np–O–Np at 3.95 Å (143°), all opposed.", "This is the lowest state found from 23 collinear starts. The list's distances and energies, per Np, are from rougher runs with fewer k-points, on the structure relaxed from parallel spins. With the two compared states relaxed and with the full k-points, this state lies 9.1 meV per Np below parallel spins. The list leaves out further states, from −8.8 up."]}}